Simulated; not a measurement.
{"material": "amorphous Mg₀.₈B₀.₂O₁.₁ on GaN", "family": "amorphous insulators on GaN and silicon carbide", "design": {"channel": "GaN", "host": "Mg", "guest": "B", "share": 0.2, "nitrogen": 0}, "what": "one cell of amorphous Mg₀.₈B₀.₂O₁.₁", "formula": "Mg48B12O66", "method": "Quenched from the melt with the learned potential PET-MAD, which also gave the vibrations, and relaxed with its cell in r²SCAN (our DFT code). The gap with vibrations is from one snapshot, so its difference from the gap at rest is noisy. A gap is at Γ. It passes over one filled level for every 20 anions, and up to as many empty ones that are spread over fewer than ten atoms. The optical permittivity is from r²SCAN in VASP.", "check_against_measurements": {"summary": "Barriers for holes were compared with 18 photoemission values from three groups, mostly of simple oxides on GaN. A change of insulator within one group's values was 0.63 eV off, against 1.03 eV for predicting no change, but among the metal oxides alone it was hardly better than predicting no change. Barriers for electrons failed the same check (1.6 eV off, no better than no change), and oxynitrides, the interface's own dipole and the other properties are unchecked.", "properties": {"barrier for holes": {"bar": "missed, with an error in a change of 0.63 eV, where 0.5 was allowed and predicting no change gives 1.03", "least_change_taken_as_resolved": "0.65 eV"}}, "failed": {"barrier for electrons": "an error in a change of 1.63 eV, against a bar of 0.50 and 1.60 for predicting no change"}}, "known_limit": "Against 12 measured cases on GaN and SiC, ten of this method's conduction edges were within about 0.8 eV, as often high as low. MgO's was about 3 eV too low, and that of an oxide of Al and Ti 1.5 eV too high. So a change in the barrier for electrons between insulators was no better than predicting none.", "caveats": ["By our own rule, a cell is partly crystallised if its cations' strongest Bragg peak is over half a perfect crystal's. Glassy ones have 0.15 to 0.4 of it, and some lie between.", "The hybrid's gaps of these glasses can miss those of real films by about 2 eV either way. Silica's is 9.9 eV against a measured 8.9 (Afanas'ev and Stesmans, 2000), and MgO's barriers on GaN are 2.3 eV for holes and 0.1 for electrons, against a measured 1.2 and 2.8 (Supardan and colleagues, 2019)."], "quench_ps": 14.7, "partly_crystallised": false, "density_g_cm3": 2.767, "optical_permittivity_zz": 2.714, "gap_ev": {"r2scan": 3.871, "hse06": 4.882, "dielectric_dependent_pbe0": 6.745, "dielectric_dependent_pbe0_with_vibrations": 6.505}, "cations": {"B": {"anions_around": 3.0, "median_bond_angstrom": 1.377}, "Mg": {"anions_around": 4.625, "median_bond_angstrom": 2.016}}, "largest_force_left_ev_angstrom": 0.064, "structure_from_learned_potential": {"lattice_angstrom": [[11.221, 0.0, 0.0], [0.0, 11.221, 0.0], [0.0, 0.0, 11.221]], "sites_fractional": [["Mg", 0.7202, 0.6783, 0.1231], ["O", 0.4299, 0.626, 0.5743], ["Mg", 0.5966, 0.4729, 0.7983], ["O", 0.297, 0.7402, 0.2878], ["Mg", 0.9835, 0.6903, 0.0621], ["Mg", 0.2734, 0.9021, 0.927], ["Mg", 0.7804, 0.2994, 0.6913], ["Mg", 0.4579, 0.6691, 0.2443], ["B", 0.734, 0.2404, 0.4129], ["O", 0.0398, 0.3621, 0.5099], ["O", 0.2088, 0.5949, 0.479], ["O", 0.4199, 0.4369, 0.7724], ["Mg", 0.4172, 0.3731, 0.9405], ["B", 0.7229, 0.8368, 0.265], ["O", 0.6765, 0.9908, 0.6009], ["B", 0.6033, 0.0749, 0.653], ["O", 0.8814, 0.0708, 0.2457], ["Mg", 0.3485, 0.6048, 0.7387], ["O", 0.4395, 0.8634, 0.544], ["B", 0.6378, 0.4288, 0.5405], ["O", 0.9693, 0.8706, 0.0587], ["O", 0.7396, 0.4839, 0.5086], ["O", 0.1742, 0.8578, 0.5352], ["Mg", 0.0577, 0.1365, 0.2256], ["O", 0.7383, 0.5733, 0.7757], ["O", 0.0861, 0.1488, 0.0528], ["B", 0.0125, 0.355, 0.8135], ["O", 0.5985, 0.1265, 0.1528], ["O", 0.682, 0.1365, 0.3818], ["O", 0.8575, 0.0933, 0.9871], ["O", 0.7055, 0.8644, 0.1446], ["Mg", 0.6067, 0.8617, 0.5047], ["Mg", 0.786, 0.6143, 0.6086], ["O", 0.3295, 0.2132, 0.8597], ["O", 0.7177, 0.3158, 0.8705], ["O", 0.3313, 0.008, 0.7076], ["B", 0.6816, 0.305, 0.9854], ["Mg", 0.7552, 0.1892, 0.2116], ["O", 0.5143, 0.1349, 0.594], ["O", 0.9247, 0.3939, 0.7384], ["O", 0.6117, 0.713, 0.9836], ["O", 0.6362, 0.7033, 0.5665], ["Mg", 0.5463, 0.024, 0.2881], ["O", 0.4812, 0.3015, 0.2031], ["Mg", 0.2496, 0.1911, 0.0238], ["Mg", 0.0876, 0.5219, 0.5777], ["O", 0.9796, 0.3038, 0.2036], ["Mg", 0.1274, 0.6652, 0.8354], ["Mg", 0.9415, 0.2478, 0.0344], ["O", 0.8667, 0.1416, 0.7195], ["Mg", 0.8438, 0.976, 0.6608], ["O", 0.3088, 0.346, 0.5701], ["Mg", 0.6795, 0.7279, 0.8223], ["O", 0.537, 0.4124, 0.4742], ["Mg", 0.2571, 0.3743, 0.7388], ["Mg", 0.839, 0.9693, 0.107], ["Mg", 0.2607, 0.7078, 0.0997], ["Mg", 0.4709, 0.3063, 0.6136], ["O", 0.4793, 0.8743, 0.2183], ["O", 0.0015, 0.3883, 0.9335], ["O", 0.8067, 0.2514, 0.5115], ["O", 0.8217, 0.8272, 0.7694], ["O", 0.0493, 0.7052, 0.2399], ["Mg", 0.309, 0.3733, 0.217], ["Mg", 0.7789, 0.459, 0.1897], ["O", 0.0272, 0.7986, 0.7246], ["O", 0.9279, 0.4837, 0.2974], ["Mg", 0.5472, 0.4331, 0.2999], ["Mg", 0.3038, 0.7538, 0.4761], ["O", 0.6299, 0.3757, 0.6532], ["O", 0.8462, 0.5726, 0.0655], ["O", 0.6125, 0.0943, 0.775], ["Mg", 0.9967, 0.2274, 0.6247], ["Mg", 0.5268, 0.8619, 0.0541], ["O", 0.1799, 0.5326, 0.7345], ["Mg", 0.4214, 0.8566, 0.7381], ["Mg", 0.3586, 0.4946, 0.4789], ["Mg", 0.4445, 0.0858, 0.8295], ["O", 0.1368, 0.1292, 0.5732], ["O", 0.2257, 0.8726, 0.0859], ["O", 0.1425, 0.9926, 0.8453], ["O", 0.9461, 0.6777, 0.8695], ["Mg", 0.0146, 0.7892, 0.5498], ["O", 0.2399, 0.2332, 0.313], ["O", 0.5617, 0.2729, 0.0073], ["B", 0.541, 0.2297, 0.1292], ["Mg", 0.8807, 0.4, 0.4446], ["O", 0.133, 0.9951, 0.298], ["Mg", 0.1868, 0.2709, 0.4775], ["Mg", 0.1813, 0.891, 0.7061], ["O", 0.942, 0.6351, 0.523], ["O", 0.7885, 0.7392, 0.2874], ["Mg", 0.8614, 0.5192, 0.892], ["Mg", 0.7608, 0.1282, 0.8557], ["O", 0.7611, 0.3142, 0.078], ["O", 0.4482, 0.9301, 0.9108], ["O", 0.6258, 0.562, 0.216], ["O", 0.1017, 0.2816, 0.7714], ["O", 0.6801, 0.9089, 0.3544], ["O", 0.3783, 0.0706, 0.3639], ["O", 0.3804, 0.5075, 0.3036], ["O", 0.9294, 0.9427, 0.5106], ["Mg", 0.3792, 0.0276, 0.5393], ["B", 0.5212, 0.6259, 0.0021], ["B", 0.315, 0.1392, 0.2804], ["O", 0.7358, 0.3299, 0.3248], ["Mg", 0.1361, 0.4553, 0.0369], ["O", 0.1282, 0.4563, 0.2224], ["Mg", 0.9229, 0.6526, 0.3437], ["O", 0.3266, 0.1077, 0.1634], ["O", 0.5194, 0.7079, 0.743], ["O", 0.426, 0.6689, 0.0662], ["O", 0.2747, 0.7664, 0.7973], ["O", 0.1421, 0.6229, 0.0065], ["B", 0.015, 0.4135, 0.2429], ["B", 0.9284, 0.7695, 0.7914], ["O", 0.2799, 0.3646, 0.0453], ["Mg", 0.0243, 0.0117, 0.9651], ["B", 0.5295, 0.6803, 0.621], ["Mg", 0.0823, 0.869, 0.1925], ["Mg", 0.8144, 0.0174, 0.4012], ["Mg", 0.0976, 0.9965, 0.4657], ["Mg", 0.2041, 0.1276, 0.7526], ["Mg", 0.1831, 0.6072, 0.3108], ["Mg", 0.3117, 0.9239, 0.2333], ["O", 0.5328, 0.5148, 0.9591]]}, "structure_after_r2scan": {"lattice_angstrom": [[11.141, 0.184, -0.029], [0.184, 11.227, 0.113], [-0.029, 0.113, 11.289]], "sites_fractional": [["Mg", 0.7208, 0.6784, 0.1248], ["O", 0.4313, 0.6255, 0.5716], ["Mg", 0.5983, 0.4748, 0.799], ["O", 0.2978, 0.7413, 0.2894], ["Mg", 0.9839, 0.6929, 0.0638], ["Mg", 0.2724, 0.8987, 0.9255], ["Mg", 0.7809, 0.3003, 0.6918], ["Mg", 0.46, 0.6707, 0.2436], ["B", 0.7379, 0.244, 0.4145], ["O", 0.0409, 0.3638, 0.5091], ["O", 0.2088, 0.5957, 0.4798], ["O", 0.4216, 0.4331, 0.7714], ["Mg", 0.4178, 0.3748, 0.9409], ["B", 0.7211, 0.8364, 0.2636], ["O", 0.676, 0.9905, 0.5985], ["B", 0.6031, 0.0729, 0.6544], ["O", 0.8833, 0.0706, 0.2445], ["Mg", 0.3473, 0.602, 0.7357], ["O", 0.4402, 0.8632, 0.5463], ["B", 0.6365, 0.4312, 0.5395], ["O", 0.9675, 0.8724, 0.0613], ["O", 0.737, 0.4872, 0.5079], ["O", 0.1739, 0.8557, 0.5379], ["Mg", 0.0598, 0.1375, 0.2241], ["O", 0.7402, 0.574, 0.7778], ["O", 0.0882, 0.1486, 0.0528], ["B", 0.0116, 0.3551, 0.8095], ["O", 0.603, 0.1253, 0.1546], ["O", 0.687, 0.1417, 0.3843], ["O", 0.8584, 0.098, 0.9878], ["O", 0.7051, 0.8655, 0.1431], ["Mg", 0.6077, 0.8634, 0.5042], ["Mg", 0.7872, 0.6107, 0.6102], ["O", 0.3285, 0.2111, 0.8582], ["O", 0.7145, 0.3138, 0.87], ["O", 0.3293, 0.0061, 0.7078], ["B", 0.6806, 0.3049, 0.9851], ["Mg", 0.7549, 0.1925, 0.2156], ["O", 0.5102, 0.1368, 0.6003], ["O", 0.9224, 0.3923, 0.7331], ["O", 0.6123, 0.71, 0.9838], ["O", 0.6369, 0.705, 0.569], ["Mg", 0.5416, 0.0202, 0.2816], ["O", 0.4832, 0.301, 0.2034], ["Mg", 0.2519, 0.1902, 0.0233], ["Mg", 0.0897, 0.5199, 0.5769], ["O", 0.9807, 0.3088, 0.1995], ["Mg", 0.1263, 0.6651, 0.8356], ["Mg", 0.9405, 0.2501, 0.0326], ["O", 0.8676, 0.1403, 0.7188], ["Mg", 0.8446, 0.9769, 0.6597], ["O", 0.3076, 0.3468, 0.5714], ["Mg", 0.677, 0.7288, 0.8219], ["O", 0.5368, 0.4117, 0.4725], ["Mg", 0.2578, 0.3708, 0.7411], ["Mg", 0.8349, 0.9737, 0.1065], ["Mg", 0.2583, 0.7071, 0.1007], ["Mg", 0.472, 0.3095, 0.6196], ["O", 0.4798, 0.8703, 0.2167], ["O", 0.0012, 0.3901, 0.9283], ["O", 0.8105, 0.2554, 0.5127], ["O", 0.8152, 0.8331, 0.7747], ["O", 0.0518, 0.7047, 0.2406], ["Mg", 0.3084, 0.3713, 0.216], ["Mg", 0.7814, 0.4578, 0.1894], ["O", 0.0212, 0.8018, 0.724], ["O", 0.9291, 0.4853, 0.2985], ["Mg", 0.5481, 0.4309, 0.2981], ["Mg", 0.3046, 0.7536, 0.4763], ["O", 0.6299, 0.3803, 0.6533], ["O", 0.85, 0.5727, 0.0681], ["O", 0.615, 0.0869, 0.7761], ["Mg", 0.996, 0.2288, 0.6227], ["Mg", 0.5251, 0.8578, 0.0531], ["O", 0.1783, 0.5322, 0.7356], ["Mg", 0.4187, 0.8529, 0.738], ["Mg", 0.3605, 0.4938, 0.4778], ["Mg", 0.4442, 0.0816, 0.8259], ["O", 0.1372, 0.1272, 0.5712], ["O", 0.2236, 0.8737, 0.0849], ["O", 0.1388, 0.9919, 0.8445], ["O", 0.9453, 0.6813, 0.8727], ["Mg", 0.0165, 0.7862, 0.5504], ["O", 0.2409, 0.2325, 0.3139], ["O", 0.5614, 0.2727, 0.0082], ["B", 0.5426, 0.2293, 0.129], ["Mg", 0.8803, 0.4036, 0.4446], ["O", 0.1358, 0.9934, 0.2983], ["Mg", 0.1889, 0.2702, 0.4781], ["Mg", 0.1759, 0.8926, 0.706], ["O", 0.942, 0.6351, 0.5243], ["O", 0.7853, 0.7356, 0.2878], ["Mg", 0.8635, 0.5248, 0.8963], ["Mg", 0.7621, 0.127, 0.8542], ["O", 0.7598, 0.3163, 0.0775], ["O", 0.4474, 0.9255, 0.9089], ["O", 0.624, 0.5622, 0.2144], ["O", 0.1024, 0.2806, 0.7694], ["O", 0.68, 0.9105, 0.352], ["O", 0.3815, 0.0673, 0.3669], ["O", 0.3757, 0.5064, 0.3012], ["O", 0.9293, 0.942, 0.5095], ["Mg", 0.3789, 0.0295, 0.5418], ["B", 0.5208, 0.6257, 0.0023], ["B", 0.317, 0.137, 0.2828], ["O", 0.7374, 0.3342, 0.3246], ["Mg", 0.1337, 0.4552, 0.0359], ["O", 0.1297, 0.4566, 0.2215], ["Mg", 0.9261, 0.6527, 0.3449], ["O", 0.3305, 0.1064, 0.1667], ["O", 0.5169, 0.7015, 0.7419], ["O", 0.4256, 0.6715, 0.0662], ["O", 0.2727, 0.7641, 0.7969], ["O", 0.1432, 0.6232, 0.0067], ["B", 0.0167, 0.4156, 0.2422], ["B", 0.9241, 0.7737, 0.7937], ["O", 0.2802, 0.3624, 0.0444], ["Mg", 0.0256, 0.0125, 0.9685], ["B", 0.5287, 0.6808, 0.6195], ["Mg", 0.0807, 0.8694, 0.1953], ["Mg", 0.8141, 0.0153, 0.3981], ["Mg", 0.0976, 0.996, 0.465], ["Mg", 0.2023, 0.1264, 0.7542], ["Mg", 0.1901, 0.6043, 0.3112], ["Mg", 0.31, 0.922, 0.2316], ["O", 0.5298, 0.5159, 0.9571]]}, "run_times": ["r²SCAN and HSE06 on the channel's crystal in our DFT code (4 atoms): 11 s on 16 vCPUs (Intel Xeon).", "melt, quench and vibrations of the glass with PET-MAD, 6 runs (126 atoms): 6,034 to 6,308 s each on 4 vCPUs (AMD EPYC).", "r²SCAN relaxation of the glass in our DFT code, 6 runs (126 atoms): 166 to 426 s each on 16 vCPUs (AMD EPYC).", "levels of the glass in our DFT code, once with HSE06 and twice with dielectric-dependent PBE0, 6 runs (126 atoms): 263 to 606 s each on 16 vCPUs (AMD EPYC, Intel Xeon).", "melt and quench of the insulator on the channel with PET-MAD, 10 runs (324 atoms): 1,649 to 8,373 s each on 16 vCPUs (AMD EPYC).", "r²SCAN relaxation of the stack in our DFT code, 10 runs (414 atoms): 363 to 1,148 s each on 16 vCPUs (AMD EPYC, Intel Xeon)."]}